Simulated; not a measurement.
{"formula": "Tl3Nd2NpS6", "space_group": "C2/m", "property": "relaxed structure and formation energy", "method": {"name": "r²SCAN+rVV10", "program": "Our DFT code, and our DFT code for spin–orbit coupling", "known_error": "On compounds of Pa to Cm in our tests, with or without rVV10, it missed over 50 measured formation enthalpies by 0.07 to 0.08 eV per atom and 147 volumes by 2.2% on average."}, "notes": ["A learned potential took the relaxation's first steps, and DFT finished it. No distortion of lower symmetry was looked for, except any that an order of spins or orbitals brings, so the crystal may be unstable against one.", "The values with spin–orbit coupling rest on a further run, with no atom moved and the spins started along c. All the others leave it out. With Pa to Cm we haven't tested the coupling's effect on the formation energy against measurement, and it can differ much between functionals and between programs.", "The hull is built from a list of measured and predicted phases of these elements, in the same method. Most of those were relaxed by a learned potential and then loosely by DFT, which in a few left the potential's cell as it was.", "A label such as Tl1 counts that element's sites, in the structure's order.", "Our list of phases has no other structure of this formula, so none was compared.", "Nd is calculated as trivalent, with its 4f electrons held in the core, so their moment and levels are left out. Its PAW file is pslibrary's, regenerated with an added f projector that was set by agreement with VASP.", "A partly filled 5f shell has several states in r²SCAN, and a calculation can end in one that is up to 0.1 eV per atom above the lowest, with another gap and another ranking of the magnetic orders.", "The moments on neptunium are the spins alone, without the orbital moment, which opposes the spin and is usually as large or larger. The real moments on neptunium, and their order, may be quite different, or they may vanish.", "Neptunium has no stable isotope, so this crystal is radioactive.", "With spin–orbit coupling a gap in r²SCAN+rVV10 is usually too narrow, so it needn't be nearer the real one than the gap without.", "r²SCAN+rVV10 can choose the wrong magnetic order, or give one to a crystal that really has none."], "values": {"formation_energy_eV_per_atom": -1.619, "energy_above_hull_meV_per_atom": 0, "band_gap_eV": 1.42, "gap_is_direct": true, "least_direct_gap_eV": 1.42, "density_g_per_cm3": 6.71, "volume_Å3_per_atom": 27.44, "magnetic_order_without_4f_moments": "antiferromagnetic", "kind_of_order_is_decided_in_this_method": true, "net_moment_without_4f_moments_μB_per_formula_unit": 0.0, "formation_energy_with_spin_orbit_eV_per_atom": -1.566, "band_gap_with_spin_orbit_eV": 1.23, "dimensions_of_bonding": 3, "is_polar": false, "nearest_neighbours_Å": {"Np–S": 2.81, "Nd–S": 2.84, "Tl–S": 3.23}, "neighbours": {"Tl1": "6 S (4 at 3.23 and 2 at 3.25 Å) [TlS₆ octahedron, angles 79 to 101°]", "Tl2": "6 S (4 at 3.23 and 2 at 3.25 Å) [TlS₆ octahedron, angles 79 to 101°]", "Nd": "6 S (4 at 2.84 and 2 at 2.85 Å) [NdS₆ octahedron, angles 85 to 94°]", "Np": "6 S (4 at 2.81 and 2 at 2.82 Å) [NpS₆ octahedron, angles 87 to 93°]", "S1": "1 Np at 2.82 Å, 2 Nd at 2.85 Å and 3 Tl (2 at 3.23 and 1 at 3.25 Å)", "S2": "1 Np at 2.81 Å, 2 Nd at 2.84 Å and 3 Tl (2 at 3.23 and 1 at 3.25 Å)"}, "lowest_mixture_of_other_formulas": [{"formula": "TlNdS2", "space_group": "R-3m", "share_of_atoms": 0.667, "formation_energy_eV_per_atom": -1.681, "structure_is_from": "the Materials Project"}, {"formula": "Np2S3", "space_group": "Pnma", "share_of_atoms": 0.208, "formation_energy_eV_per_atom": -2.137, "structure_is_from": "the Materials Project"}, {"formula": "Tl2S", "space_group": "P3", "share_of_atoms": 0.125, "formation_energy_eV_per_atom": -0.418, "structure_is_from": "the Materials Project"}], "energy_above_that_mixture_meV_per_atom": -1}, "structure": {"cell": {"a": 7.163, "b": 12.407, "c": 7.787, "beta": 107.86}, "sites": [["Tl", "2a", 0, 0, 0], ["Tl", "4g", 0, 0.3328, 0], ["Nd", "4h", 0, 0.1666, 0.5], ["Np", "2d", 0, 0.5, 0.5], ["S", "4i", 0.2388, 0, 0.7065], ["S", "8j", 0.2335, 0.335, 0.7055]], "relaxed_in": "r²SCAN+rVV10", "before_relaxation": {"source": "a calculated one from the Alexandria database", "space_group": "C2/m", "cell": {"a": 7.193, "b": 12.457, "c": 7.866, "beta": 107.74}, "sites": [["Tl", "2a", 0, 0, 0], ["Tl", "4g", 0, 0.3325, 0], ["Nd", "4h", 0, 0.1667, 0.5], ["Np", "2d", 0, 0.5, 0.5], ["S", "4i", 0.2415, 0, 0.7031], ["S", "8j", 0.2303, 0.3369, 0.7015]]}}, "notes_on_the_results": {"notes": ["Through its 6 S, each Tl shares edges with 6 Tl, 4 Nd and 2 Np, and corners with 4 Nd and 2 Np. Through its 6 S, Nd shares edges with 6 Tl, 3 Nd and 3 Np, and corners with 6 Tl. Through its 6 S, Np shares edges with 6 Tl and 6 Nd, and corners with 6 Tl.", "The formation energy is relative to hcp Tl, double hcp Nd, α-Np and orthorhombic S₈.", "Formation energies here have false steps from one lanthanide to the next. The energy above the hull mostly cancels these steps. These calculations overstate the lanthanides' contraction. In our r²SCAN tests against measured cells, insulators' volumes were typically 2% too large with Pr or Nd and 1 to 2% too small with Dy to Tm, against 0.5% too large with Y, La or Lu.", "Its gap is called direct or indirect in the zone of the magnetic cell, which is twice as large as the crystal's primitive cell and folds its bands. r²SCAN puts the filled 5f levels of neptunium too high and the empty ones too low, so the real gap may be much wider than r²SCAN's.", "The earlier builds can't add it with PAW files that hold 4f electrons in the core. The runs started from the ground state's moments, but not from its filling of the f orbitals, and may have ended in another. The two runs' gaps are 1.27 eV with the coupling and 1.46 eV without it, and the gap that is given adds that change to the ground state's own. The run with the coupling was started afresh, and also from the state without it. The starts ended within 0.1 meV per atom of each other, and the first is given. The spins' common axis was held where it started, and another may be lower in energy."]}, "run_times": {"relaxation_and_ground_state": ["The learned potential PET-OMat, first guess at the structure, which DFT may not use (12 atoms): 10 s on 4 vCPUs (AMD EPYC).", "Our DFT code, r²SCAN+rVV10 single point, 6 runs (12 atoms, spin-polarised): from 19 s (30 k-points, light settings) to 40 s (30 k-points) on 4 vCPUs (AMD EPYC), summing to 2.5 min.", "Our DFT code, r²SCAN+rVV10 single point, 6 runs (24 atoms, spin-polarised, light settings): from 25 s to 60 s (both of those: 18 k-points) on 16 vCPUs, summing to 3.6 min.", "Our DFT code, r²SCAN+rVV10 relaxation, 4 runs (spin-polarised): from 99 s (12 atoms, 135 k-points, 3 steps) to 3.3 min (24 atoms, 75 k-points, 2 steps) on 16 vCPUs (Intel Xeon), summing to 9.6 min.", "Our DFT code, r²SCAN+rVV10 single point with band energies, 2 runs (24 atoms, 75 k-points, spin-polarised): 2.8 min (bands at 46 k-points) and 3.6 min (bands at 60 k-points) on 16 vCPUs (Intel Xeon).", "Our DFT code, r²SCAN+rVV10 single point with band energies (24 atoms, 12 k-points, bands at 10 k-points, spin-polarised): 25 s on 16 vCPUs (Intel Xeon).", "Our DFT code, r²SCAN+rVV10+SOC single point with band energies, 2 runs (24 atoms, 12 k-points, bands at 10 k-points, with a search for the band edges over many further k-points): 2.5 min (after an SCF without the coupling) and 5.4 min on 16 vCPUs (Intel Xeon).", "Together these used 7.7 vCPU-hours."]}}